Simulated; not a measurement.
{"formula": "Y2Ru3Al", "space_group": "P6_3/mmc", "property": "plasma frequency and Fermi velocity", "method": {"name": "r²SCAN", "program": "The DFT code and BoltzTraP2 26.3.1", "known_error": "In our tests on 28 metals, its plasma frequencies missed the measured ones by 13% in the median and were mostly too high, most of all in the magnets Fe and FeSn, at 1.7 and 2.6 times the measured."}, "notes": ["BoltzTraP2 interpolated the bands from 1368 irreducible k-points. The sums over the Fermi surface are at 300 K, without spin–orbit coupling. The plasma frequency is Drude's, unscreened. All electrons are taken to have one mean free path λ, which isn't calculated. Correlations that make electrons heavier are left out.", "These are the figures of the magnetic order that is given, and can change much with that order.", "The remaining notes are on the crystal's structure and ground state.", "r²SCAN can give a metal moments that are too large, or that the real one lacks, and can choose the wrong order."], "caution": "The crystal's structure or ground state is in some doubt; see the notes after the results.", "structure": {"cell": {"a": 5.427, "c": 8.484}, "sites": [["Y", "4f", "1/3", "2/3", 0.0663], ["Ru", "6h", 0.8294, 0.6588, 0.25], ["Al", "2a", 0, 0, 0]], "relaxed_in": "r²SCAN", "starting_structure": "a calculated one from the Open Quantum Materials Database"}, "values": {"plasma_frequency_eV": 3.55, "rms_fermi_velocity_1e5_m_per_s": 3.8, "resistivity_times_mean_free_path_1e-16_ohm_m2": 15.4, "lowest_plasma_frequency_eV": 3.12, "highest_plasma_frequency_eV": 3.75, "resistivity_times_mean_free_path_along_best_axis_1e-16_ohm_m2": 13.9, "resistivity_times_mean_free_path_along_worst_axis_1e-16_ohm_m2": 19.8, "spin_polarisation_of_current_percent": -10}, "ground_state": {"method": "r²SCAN", "program": "dft", "energy_above_hull_meV_per_atom": 0, "magnetic_order": "ferromagnetic"}, "notes_on_the_results": {"notes": ["The plasma frequency is 3.75 eV in the ab plane and 3.12 along c, with a root mean square of 3.55.", "The resistivity times λ is 13.9 × 10⁻¹⁶ Ω m² in the ab plane and 19.8 along c, with a harmonic mean of 15.4.", "The mean plasma frequency is 2.38 eV for the majority spin and 2.64 eV for the minority spin, which add in squares. In these sums the two spins have 0.29 and 0.31 states per eV and atom, with root-mean-square velocities of 3.65 and 3.93 × 10⁵ m/s. With one relaxation time, the current's spin polarisation is 10%, in favour of the minority spin.", "The remaining notes are on the crystal's structure and ground state.", "The ground state leaves out spin–orbit coupling, which is strong on Ru, and can change or remove the moments, and with them the order and any gap."]}, "run_times": {"this_property": ["r²SCAN single point with band energies, 11 runs (12 atoms, 486 k-points, spin-polarised): from 14 s (bands at 48 k-points) to 66 s (bands at 320 k-points) on 16 vCPUs, summing to 5.8 min.", "BoltzTraP2, band interpolation and Boltzmann transport, 5 runs (12 atoms, 21 bands): from 7 s (48 irreducible k-points) to 37 s (1,368 irreducible k-points) on 4 vCPUs (AMD EPYC), summing to 71 s.", "Together these used 98 vCPU-minutes."]}}